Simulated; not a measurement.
{"formula": "Nb5Pt4Cu", "space_group": "P4/mmm", "property": "relaxed structure and formation energy", "method": {"name": "r²SCAN", "program": "dft", "known_error": "On alloys and other crystals with few anions or none in our tests, it missed measured formation enthalpies by 0.05 eV per atom and volumes by 1.5% on average. Its competing phases and elements may have used any of our builds. Put on one zero, their energies agreed within 0.13 meV per atom in nine of ten, but about one magnetic run in fifty ended in another state."}, "notes": ["A learned potential took the relaxation's first steps, and DFT finished it. No distortion of lower symmetry was looked for, except any that an order of spins or orbitals brings, so the crystal may be unstable against one.", "The values with spin–orbit coupling rest on a further run, with no atom moved. All the others leave it out.", "The hull is built from a list of measured and predicted phases of these elements, in the same method. Most of those were relaxed by a learned potential and then loosely by DFT, which in a few left the potential's cell as it was.", "In our tests the cohesive energies of 22 transition metals missed by 0.4 eV per atom on average, and a compound carries its elements' errors in proportion.", "The states at the Fermi level are averaged over about 0.1 eV.", "A label such as Nb1 counts that element's sites, in the structure's order.", "The formation energy is relative to bcc Nb, fcc Pt and fcc Cu.", "Our list of phases has no other structure of this formula, so none was compared."], "structure": {"cell": {"a": 2.797, "c": 20.323}, "sites": [["Nb", "1a", 0, 0, 0], ["Nb", "2g", 0, 0, 0.2029], ["Nb", "2g", 0, 0, 0.4057], ["Pt", "2h", 0.5, 0.5, 0.1014], ["Pt", "2h", 0.5, 0.5, 0.3034], ["Cu", "1d", 0.5, 0.5, 0.5]], "relaxed_in": "r²SCAN", "before_relaxation": {"source": "a calculated one from the Alexandria database", "space_group": "P4/mmm", "cell": {"a": 2.828, "c": 20.383}, "sites": [["Nb", "1a", 0, 0, 0], ["Nb", "2g", 0, 0, 0.2029], ["Nb", "2g", 0, 0, 0.4056], ["Pt", "2h", 0.5, 0.5, 0.1013], ["Pt", "2h", 0.5, 0.5, 0.3031], ["Cu", "1d", 0.5, 0.5, 0.5]]}}, "values": {"formation_energy_eV_per_atom": -0.544, "energy_above_hull_meV_per_atom": 44, "cohesive_energy_eV_per_atom": 6.42, "band_gap_eV": 0.0, "states_at_fermi_level_per_eV_per_atom": 0.6, "unenhanced_sommerfeld_coefficient_mJ_per_K2_per_mol_of_atoms": 1.42, "density_g_per_cm3": 13.67, "volume_Å3_per_atom": 15.9, "magnetic_order": "none", "formation_energy_with_spin_orbit_eV_per_atom": -0.539, "band_gap_with_spin_orbit_eV": 0.0, "states_at_fermi_level_with_spin_orbit_per_eV_per_atom": 0.61, "dimensions_of_bonding": 3, "is_polar": false, "nearest_neighbours_Å": {"Nb–Cu": 2.75, "Nb–Nb": 2.8, "Pt–Pt": 2.8}, "neighbours": {"Nb1": "4 Nb at 2.80 Å and 8 Pt at 2.86 Å [cuboctahedron]", "Nb2": "4 Nb at 2.80 Å and 8 Pt (4 at 2.84 and 4 at 2.86 Å) [cuboctahedron]", "Nb3": "4 Cu at 2.75 Å, 4 Nb at 2.80 Å and 4 Pt at 2.87 Å [cuboctahedron]", "Pt1": "4 Pt at 2.80 Å and 8 Nb at 2.86 Å [cuboctahedron]", "Pt2": "4 Pt at 2.80 Å and 8 Nb (4 at 2.84 and 4 at 2.87 Å) [cuboctahedron]", "Cu": "8 Nb at 2.75 Å and 4 Cu at 2.80 Å [cuboctahedron]"}, "shortest_distances_of_other_pairs_Å": {"Pt–Cu": 4.0}, "lowest_mixture_of_other_formulas": [{"formula": "NbPt", "space_group": "P4/mmm", "share_of_atoms": 0.7, "formation_energy_eV_per_atom": -0.71, "structure_is_by_analogy": true}, {"formula": "Nb3Pt", "space_group": "Pm-3n", "share_of_atoms": 0.2, "formation_energy_eV_per_atom": -0.457, "structure_is_from": "the Materials Project"}, {"formula": "Cu", "share_of_atoms": 0.1}], "energy_above_that_mixture_meV_per_atom": 44}, "notes_on_the_results": {"notes": ["No lower state came from starting with parallel or opposed spins."]}, "run_times": {"relaxation_and_ground_state": ["The learned potential PET-MAD, first guess at the structure, which DFT may not use (10 atoms): 13 s on 4 vCPUs (AMD EPYC).", "r²SCAN single point, 10 runs: from 10 s (10 atoms, 196 k-points, light settings) to 36 s (20 atoms, 98 k-points, spin-polarised, light settings) on 4 vCPUs (AMD EPYC), summing to 3.3 min.", "r²SCAN single point, 2 runs (20 atoms, spin-polarised, light settings): 15 s (98 k-points) and 16 s (162 k-points) on 16 vCPUs (AMD EPYC).", "r²SCAN relaxation (10 atoms, 242 k-points, 4 steps): 24 s on 4 vCPUs (AMD EPYC).", "r²SCAN relaxation (10 atoms, 676 k-points, 3 steps): 12 s on 16 vCPUs (AMD EPYC).", "r²SCAN single point with band energies (10 atoms, 288 k-points, bands at 155 k-points): 9 s on 16 vCPUs (AMD EPYC).", "r²SCAN single point with density of states (10 atoms, 162 k-points, 1,296-point k-mesh for the density of states): 24 s on 4 vCPUs (AMD EPYC).", "r²SCAN+SOC single point with density of states (10 atoms, 162 k-points, 1,296-point k-mesh for the density of states): 27 s on 16 vCPUs (AMD EPYC).", "Together these used 38 vCPU-minutes."]}}